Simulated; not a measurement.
{"series": "recombinative desorption, as the crystal changes (reaction: H* + H* → H₂(g); face: (001)-2×1; cover of the other sites: Cl; site: the two atoms of one dimer)", "what_changes": "the crystal", "about": "These values are gathered from the members' own records, and the series may have further members that aren't given here. A pair of members is compared in the methods that have both. The methods disagree on it if two put it in opposite orders, each by more than any stated margin, and it's otherwise too close to tell if one is within that margin. Signs are counted likewise. A percentage is null where the mean size is within the margin. Agreement between methods doesn't show that they're right.", "quantities": [{"quantity": "the barrier from the lowest earlier minimum on the surface to the saddle, in eV", "methods_and_checks": ["Plane-wave PAW DFT on slabs in the DFT code, with no zero-point terms. A learned potential proposed the structures, r²SCAN+rVV10 converged them, and any other method is a single point on those. This sort of step missed our check against measurements. Against 6 measured barriers to the desorption of H₂ from Si, Ge and diamond, and of HCl and HBr from Ge, with zero-point terms added and the lowest of our mechanisms for each, r²SCAN+rVV10 was off by 0.33 eV on average (15% of their mean size), and too high in 4. On the same structures the error was 0.34 eV (15%) in HSE06-D3(BJ), 0.43 eV (19%) in rev-vdW-DF2, 0.49 eV (21%) in RPBE. Of 8 differences over 0.3 eV between those cases, r²SCAN+rVV10 had the right sign in 8, and was off by 0.63 eV (39%) on average. Most of the references rest on desorption peaks with an assumed prefactor, and are uncertain by about 15%. The largest misses, on diamond, are each for one mechanism. RPBE has no dispersion term, so can put a state that dispersion binds, as it does a large adsorbed molecule, far too high. The methods' agreement is therefore also counted without it. A value “on a cluster” is a hybrid's on the slab, corrected to the named method on a cluster that is cut from it, and so isn't independent of that hybrid's."], "members": [{"member": "Ge, at the two atoms of one dimer (Ge–H and Ge–H)", "r²SCAN+rVV10": 2.15, "HSE06-D3(BJ)": 2.22, "rev-vdW-DF2": 1.85, "RPBE": 1.93, "ωB97M-V on a cluster": 2.56}, {"member": "Si, at the two atoms of one dimer (Si–H and Si–H)", "r²SCAN+rVV10": 2.67, "CCSD(T) on a cluster": 2.86, "HSE06-D3(BJ)": 2.63, "rev-vdW-DF2": 2.5, "RPBE": 2.52, "ωB97M-V on a cluster": 2.85}], "agreement": {"margin": 0.03, "all methods but RPBE and ωB97M-V on a cluster and CCSD(T) on a cluster": {"on_each_member's_sign": {"agree": 2, "disagree": 0}, "on_each_pair's_order": {"agree": 1, "disagree": 0}}, "all methods": {"on_each_member's_sign": {"agree": 2, "disagree": 0}, "on_each_pair's_order": {"agree": 1, "disagree": 0}}, "HSE06-D3(BJ) against r²SCAN+rVV10": {"on_each_member's_sign": {"agree": 2, "disagree": 0}, "on_each_pair's_order": {"agree": 1, "disagree": 0}, "mean_difference": 0.015, "mean_absolute_difference_as_percent_of_the_mean_size": 2.3, "mean_absolute_difference_in_changes_between_members_as_percent_of_their_mean_size": 21.2}, "rev-vdW-DF2 against r²SCAN+rVV10": {"on_each_member's_sign": {"agree": 2, "disagree": 0}, "on_each_pair's_order": {"agree": 1, "disagree": 0}, "mean_difference": -0.235, "mean_absolute_difference_as_percent_of_the_mean_size": 9.8, "mean_absolute_difference_in_changes_between_members_as_percent_of_their_mean_size": 25.0}, "RPBE against r²SCAN+rVV10": {"on_each_member's_sign": {"agree": 2, "disagree": 0}, "on_each_pair's_order": {"agree": 1, "disagree": 0}, "mean_difference": -0.185, "mean_absolute_difference_as_percent_of_the_mean_size": 7.7, "mean_absolute_difference_in_changes_between_members_as_percent_of_their_mean_size": 13.5}, "ωB97M-V on a cluster against r²SCAN+rVV10": {"on_each_member's_sign": {"agree": 2, "disagree": 0}, "on_each_pair's_order": {"agree": 1, "disagree": 0}, "mean_difference": 0.295, "mean_absolute_difference_as_percent_of_the_mean_size": 12.2, "mean_absolute_difference_in_changes_between_members_as_percent_of_their_mean_size": 44.2}}}, {"quantity": "the largest rise on the whole way from the reactants to the products, any desorption included, in eV", "methods_and_checks": ["Plane-wave PAW DFT on slabs in the DFT code, with no zero-point terms. A learned potential proposed the structures, r²SCAN+rVV10 converged them, and any other method is a single point on those. This sort of step missed our check against measurements. Against 6 measured barriers to the desorption of H₂ from Si, Ge and diamond, and of HCl and HBr from Ge, with zero-point terms added and the lowest of our mechanisms for each, r²SCAN+rVV10 was off by 0.33 eV on average (15% of their mean size), and too high in 4. On the same structures the error was 0.34 eV (15%) in HSE06-D3(BJ), 0.43 eV (19%) in rev-vdW-DF2, 0.49 eV (21%) in RPBE. Of 8 differences over 0.3 eV between those cases, r²SCAN+rVV10 had the right sign in 8, and was off by 0.63 eV (39%) on average. Most of the references rest on desorption peaks with an assumed prefactor, and are uncertain by about 15%. The largest misses, on diamond, are each for one mechanism. RPBE has no dispersion term, so can put a state that dispersion binds, as it does a large adsorbed molecule, far too high. The methods' agreement is therefore also counted without it. A value “on a cluster” is a hybrid's on the slab, corrected to the named method on a cluster that is cut from it, and so isn't independent of that hybrid's."], "members": [{"member": "Ge, at the two atoms of one dimer (Ge–H and Ge–H)", "r²SCAN+rVV10": 2.15, "HSE06-D3(BJ)": 2.22, "rev-vdW-DF2": 1.85, "RPBE": 1.93, "ωB97M-V on a cluster": 2.56}, {"member": "Si, at the two atoms of one dimer (Si–H and Si–H)", "r²SCAN+rVV10": 2.67, "CCSD(T) on a cluster": 2.86, "HSE06-D3(BJ)": 2.63, "rev-vdW-DF2": 2.5, "RPBE": 2.52, "ωB97M-V on a cluster": 2.85}], "agreement": {"margin": 0.03, "all methods but RPBE and ωB97M-V on a cluster and CCSD(T) on a cluster": {"on_each_member's_sign": {"agree": 2, "disagree": 0}, "on_each_pair's_order": {"agree": 1, "disagree": 0}}, "all methods": {"on_each_member's_sign": {"agree": 2, "disagree": 0}, "on_each_pair's_order": {"agree": 1, "disagree": 0}}, "HSE06-D3(BJ) against r²SCAN+rVV10": {"on_each_member's_sign": {"agree": 2, "disagree": 0}, "on_each_pair's_order": {"agree": 1, "disagree": 0}, "mean_difference": 0.015, "mean_absolute_difference_as_percent_of_the_mean_size": 2.3, "mean_absolute_difference_in_changes_between_members_as_percent_of_their_mean_size": 21.2}, "rev-vdW-DF2 against r²SCAN+rVV10": {"on_each_member's_sign": {"agree": 2, "disagree": 0}, "on_each_pair's_order": {"agree": 1, "disagree": 0}, "mean_difference": -0.235, "mean_absolute_difference_as_percent_of_the_mean_size": 9.8, "mean_absolute_difference_in_changes_between_members_as_percent_of_their_mean_size": 25.0}, "RPBE against r²SCAN+rVV10": {"on_each_member's_sign": {"agree": 2, "disagree": 0}, "on_each_pair's_order": {"agree": 1, "disagree": 0}, "mean_difference": -0.185, "mean_absolute_difference_as_percent_of_the_mean_size": 7.7, "mean_absolute_difference_in_changes_between_members_as_percent_of_their_mean_size": 13.5}, "ωB97M-V on a cluster against r²SCAN+rVV10": {"on_each_member's_sign": {"agree": 2, "disagree": 0}, "on_each_pair's_order": {"agree": 1, "disagree": 0}, "mean_difference": 0.295, "mean_absolute_difference_as_percent_of_the_mean_size": 12.2, "mean_absolute_difference_in_changes_between_members_as_percent_of_their_mean_size": 44.2}}}, {"quantity": "the reaction energy, in eV", "methods_and_checks": ["Plane-wave PAW DFT on slabs in the DFT code, with no zero-point terms. A learned potential proposed the structures, r²SCAN+rVV10 converged them, and any other method is a single point on those. This sort of step missed our check against measurements. Against 6 measured barriers to the desorption of H₂ from Si, Ge and diamond, and of HCl and HBr from Ge, with zero-point terms added and the lowest of our mechanisms for each, r²SCAN+rVV10 was off by 0.33 eV on average (15% of their mean size), and too high in 4. On the same structures the error was 0.34 eV (15%) in HSE06-D3(BJ), 0.43 eV (19%) in rev-vdW-DF2, 0.49 eV (21%) in RPBE. Of 8 differences over 0.3 eV between those cases, r²SCAN+rVV10 had the right sign in 8, and was off by 0.63 eV (39%) on average. Most of the references rest on desorption peaks with an assumed prefactor, and are uncertain by about 15%. The largest misses, on diamond, are each for one mechanism. RPBE has no dispersion term, so can put a state that dispersion binds, as it does a large adsorbed molecule, far too high. The methods' agreement is therefore also counted without it. A value “on a cluster” is a hybrid's on the slab, corrected to the named method on a cluster that is cut from it, and so isn't independent of that hybrid's."], "members": [{"member": "Ge, at the two atoms of one dimer (Ge–H and Ge–H)", "r²SCAN+rVV10": 1.41, "HSE06-D3(BJ)": 1.39, "rev-vdW-DF2": 0.94, "RPBE": 0.82, "ωB97M-V on a cluster": 1.49}, {"member": "Si, at the two atoms of one dimer (Si–H and Si–H)", "r²SCAN+rVV10": 2.28, "CCSD(T) on a cluster": 2.25, "HSE06-D3(BJ)": 2.25, "rev-vdW-DF2": 2.02, "RPBE": 1.88, "ωB97M-V on a cluster": 2.35}], "agreement": {"margin": 0.03, "all methods but RPBE and ωB97M-V on a cluster and CCSD(T) on a cluster": {"on_each_member's_sign": {"agree": 2, "disagree": 0}, "on_each_pair's_order": {"agree": 1, "disagree": 0}}, "all methods": {"on_each_member's_sign": {"agree": 2, "disagree": 0}, "on_each_pair's_order": {"agree": 1, "disagree": 0}}, "HSE06-D3(BJ) against r²SCAN+rVV10": {"on_each_member's_sign": {"agree": 2, "disagree": 0}, "on_each_pair's_order": {"agree": 1, "disagree": 0}, "mean_difference": -0.025, "mean_absolute_difference_as_percent_of_the_mean_size": 1.4, "mean_absolute_difference_in_changes_between_members_as_percent_of_their_mean_size": 1.1}, "rev-vdW-DF2 against r²SCAN+rVV10": {"on_each_member's_sign": {"agree": 2, "disagree": 0}, "on_each_pair's_order": {"agree": 1, "disagree": 0}, "mean_difference": -0.365, "mean_absolute_difference_as_percent_of_the_mean_size": 19.8, "mean_absolute_difference_in_changes_between_members_as_percent_of_their_mean_size": 24.1}, "RPBE against r²SCAN+rVV10": {"on_each_member's_sign": {"agree": 2, "disagree": 0}, "on_each_pair's_order": {"agree": 1, "disagree": 0}, "mean_difference": -0.495, "mean_absolute_difference_as_percent_of_the_mean_size": 26.8, "mean_absolute_difference_in_changes_between_members_as_percent_of_their_mean_size": 21.8}, "ωB97M-V on a cluster against r²SCAN+rVV10": {"on_each_member's_sign": {"agree": 2, "disagree": 0}, "on_each_pair's_order": {"agree": 1, "disagree": 0}, "mean_difference": 0.075, "mean_absolute_difference_as_percent_of_the_mean_size": 4.1, "mean_absolute_difference_in_changes_between_members_as_percent_of_their_mean_size": 1.1}}}]}